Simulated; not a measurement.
{"formula": "ZnSb2O6", "space_group": "P4_2/mnm", "property": "relaxed structure and ground state", "method": {"name": "BEEF-vdW", "program": "VASP 6.6.1", "in_general": "The crystal is relaxed with density functional theory in VASP, a plane-wave PAW code, using BEEF-vdW, a nonlocal van der Waals functional that was trained on molecules, solids and surfaces, with spin. DFT starts from a learned potential's guess (PET-MAD or PET-OMat) where that lies near the starting structure, and from the starting structure too where the guess goes far. A few collinear magnetic orders are tried wherever a moment survives, and the relaxation keeps the starting symmetry unless such an order lowers it. All this is at 0 K, for perfectly ordered crystals, without zero-point energy, spin–orbit coupling or a Hubbard U. VASP gives the energies, forces and stresses, and our own optimiser moves the atoms and the cell, with the stress corrected for the finite cutoff."}, "structure": {"cell": {"a": 4.768, "c": 9.455}, "sites": [["Zn", "2a", 0, 0, 0], ["Sb", "4e", 0, 0, 0.3321], ["O", "4f", 0.3119, 0.3119, 0], ["O", "8j", 0.3016, 0.3016, 0.3271]], "relaxed_in": "BEEF-vdW", "starting_structure": "a measured one from the Crystallography Open Database", "before_relaxation": {"space_group": "P4_2/mnm", "cell": {"a": 4.664, "c": 9.263}, "sites": [["Zn", "2a", 0, 0, 0], ["Sb", "4e", 0, 0, 0.3322], ["O", "4f", 0.315, 0.315, 0], ["O", "8j", 0.304, 0.304, 0.325]]}}, "values": {"volume_Å3_per_atom": 11.94, "density_g_per_cm3": 6.26, "formation_energy_eV_per_atom": -1.36, "band_gap_eV": 0.55, "least_direct_gap_eV": 0.55, "magnetic_order": "none"}, "measured": ["Measured at an unlisted temperature: a = 4.664 Å and c = 9.263 Å (Ercit et al., The Canadian Mineralogist, 2002; COD 9004697). The relaxed volume is 6.7% larger. In the measured cell, the relaxed fractional coordinates put every atom within 0.03 Å of its measured place."], "notes_on_the_results": {"notes": ["Relaxed ZnSb₂O₆: space group P4_2/mnm, 18 atoms in the primitive cell, 11.94 Å³ per atom, 6.26 g/cm³", "Neighbours: Zn has 6 O (2 at 2.10 and 4 at 2.11 Å) [ZnO₆ octahedron, angles 79 to 101°]. Sb has 6 O (2 at 2.01 and 4 at 2.03 Å) [SbO₆ octahedron, angles 77 to 100°]. O1 has 2 Sb at 2.03 Å and 1 Zn at 2.10 Å. O2 has 2 Sb at 2.01 and 2.03 Å and 1 Zn at 2.11 Å. The shortest Zn–Sb distance is 3.14 Å and Sb–Sb 3.18 Å.", "Formation energy: −1.360 eV per atom, from hcp Zn (space group P6_3/mmc), rhombohedral Sb (space group R-3m) and O₂ molecules.", "Magnetism: no moments survive from a start with parallel spins.", "Band gap (BEEF-vdW): 0.55 eV, direct, at Γ."]}, "run_times": {"this_calculation": ["VASP, BEEF-vdW single point, 3 runs (18 atoms): from 53 s (100 k-points) to 1.7 min (128 k-points) on 32 vCPUs, summing to 4.0 min.", "The learned potential PET-OMat, finite-difference Hessian to precondition DFT's relaxation (18 atoms): 8 s on 4 vCPUs (Intel Xeon).", "VASP, BEEF-vdW relaxation (18 atoms, 75 k-points, 3 steps): 2.6 min on 32 vCPUs (AMD EPYC).", "VASP, BEEF-vdW single point with band energies (18 atoms, 100 k-points, bands at 68 k-points): 2.3 min on 32 vCPUs (Intel Xeon).", "Together these used 4.8 vCPU-hours."]}}